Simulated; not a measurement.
{"formula": "Pb2CdPtO6", "space_group": "Cmmm", "property": "magnetic ground state among collinear orders", "method": {"name": "r²SCAN", "program": "dft", "known_error": "On oxides and halides that come out as metals without a U in our tests, it told rightly whether a magnet has a net moment or is an antiferromagnet in 25 of 44, and gave moments to 32 of 38 that have no magnetic order. Its competing phases and elements may have used any of our builds. Put on one zero, their energies agreed within 0.13 meV per atom in nine of ten, but about one magnetic run in fifty ended in another state."}, "notes": ["The moments are spins alone, and a site's is that within a sphere whose radius is about 0.4 of its atom's shortest bond.", "The values with spin–orbit coupling rest on a further run, with no atom moved and the spins started along c. All the others leave it out.", "Without a U, r²SCAN can turn an insulating oxide or halide with moments into a metal.", "r²SCAN can give a metal moments that are too large, or that the real one lacks, and can choose the wrong order."], "caution": "Some of these results are doubtful; see the notes after them.", "values": {"magnetic_order": "ferromagnetic", "kind_of_order_is_decided_in_this_method": false, "net_moment_μB_per_formula_unit": 0.12, "magnetisation_T": 0.01, "site_moments_μB": {"Pt": 0.08}, "spin_polarisation_at_fermi_level_percent": -41, "with_spin_orbit": {"net_spin_moment_μB_per_formula_unit": 0.08}, "without_it_on_the_same_k_points": {"net_spin_moment_μB_per_formula_unit": 0.11}, "list_of_orders": [{"order": "parallel spins", "energy_meV_per_magnetic_atom": 0}, {"order": "no moments", "energy_meV_per_magnetic_atom": 2.4}]}, "structure": {"cell": {"a": 7.663, "b": 10.596, "c": 3.439}, "sites": [["Pb", "4e", 0.25, 0.25, 0], ["Cd", "2c", 0.5, 0, 0.5], ["Pt", "2d", 0, 0, 0.5], ["O", "4i", 0, 0.3519, 0], ["O", "8q", 0.1931, 0.1244, 0.5]], "relaxed_in": "r²SCAN", "starting_structure": "a calculated one, made by putting other elements into a structure from the Materials Project or the Crystallography Open Database and relaxing it with the learned potential PET-OMat"}, "ground_state": {"method": "r²SCAN", "program": "dft", "energy_above_hull_meV_per_atom": 62}, "notes_on_the_results": {"notes": ["By their coarse meshes of k-points, the list's energies can be several meV off.", "The polarisation is averaged over about 0.1 eV, and is negative since it favours the minority spin.", "The magnetic order is undecided, since the lowest states are too close to rank with confidence. The values are for one of them.", "This is the lowest state found from six collinear starts. The list's distances and energies, per Pt, are from rougher runs with fewer k-points, on the structure relaxed from parallel spins. With the full k-points, and relaxed only where that promised a gain, the best other state lies 3.4 meV per Pt higher.", "Spin–orbit coupling takes the ground state's density of states at the Fermi level from 0.12 to 0.14 per eV per atom."]}}